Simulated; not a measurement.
{"formula": "YVO4", "space_group": "I4_1/amd", "property": "the electronic and static permittivities, Born charges and optical vibrations at Γ", "method": {"name": "the dielectric response, starting from the crystal as relaxed in r²SCAN+D4", "program": "our DFT code", "run_in": "r²SCAN+D4", "as_run": ["Our DFT code calculated the response to a field by perturbation theory in r²SCAN, and the vibrations at Γ from displacements in r²SCAN+D4, for the relaxed crystal."], "by_quantity": ["birefringence: r²SCAN, of the electrons alone, at long wavelengths; in size", "electronic permittivity: r²SCAN", "refractive index: r²SCAN, of the electrons alone, at long wavelengths"], "in_general": "Perturbation theory gives the electronic permittivity and, except in most magnets, the Born charges. Where it can't take the ground state's functional, another stands in. Harmonic vibrations give the ions' part. Against measurements, r²SCAN's electronic permittivity was typically 5% off (HSE06's 2%), at worst 31% high or 66% low, and the top frequency 3%. Across 120 crystals, r²SCAN's static permittivity was typically 4% off below 20, and 21% above. Our DFT code gives the electrons' response and force constants. A repeat uses VASP. Our own scripts take slopes where runs give only forces or Berry phases, impose symmetry and sum rules, find the modes, and apply Gonze and Lee's formulas."}, "notes": ["Our DFT code calculated the response to a field by perturbation theory in r²SCAN, and the vibrations at Γ from displacements in r²SCAN+D4, for the relaxed crystal."], "structure": {"origin_choice": 2, "cell": {"a": 7.109, "c": 6.276}, "sites": [["Y", "4a", 0, 0.75, 0.125], ["V", "4b", 0, 0.25, 0.375], ["O", "16h", 0, 0.0657, 0.2013]], "relaxed_in": "r²SCAN+D4", "starting_structure": "a measured one from the Crystallography Open Database"}, "values": {"electronic_permittivity": "3.97 (in r²SCAN)", "static_permittivity": 11.0, "refractive_index": "1.993 (in r²SCAN)", "birefringence": "0.188 (in r²SCAN)", "lowest_optical_vibration_at_Γ_in_cm⁻¹": 87, "highest_vibration_at_Γ_without_the_longitudinal_shift_in_cm⁻¹": 920, "highest_vibration_at_Γ_with_the_longitudinal_shift_in_cm⁻¹": 973}, "notes_on_the_results": {"notes": ["Electronic permittivity ε∞, with the ions held: 3.72 in the plane of a and b and 4.48 along c, with a mean of 3.97. Well below the gap and above the vibrations, the mean gives a refractive index of 1.993, and the birefringence is 0.188, with the higher index for a field along c.", "Born charges in e, as means over directions: Y +4.37, V +3.83 (principal values +3.39, +3.39 and +4.71), O −2.05 (principal values −3.88, −1.46 and −0.81).", "Static permittivity, with the ions free and the cell held: 9.18 in the plane of a and b and 14.7 along c, with a mean of 11.0. Of the 7.06 that the ions add to the mean, 2.89 comes from the vibration at 234 cm⁻¹ (kinetic energy 52% Y and 42% O), 1.76 from that at 199 cm⁻¹ (40% O, 37% Y and 23% V) and 0.94 from that at 264 cm⁻¹ (82% O and 18% Y). The polar vibrations' mean frequency, weighted by what each adds and taken over inverse squares, is 250 cm⁻¹.", "Optical vibrations at Γ, without the longitudinal shift, run from 87 to 920 cm⁻¹, and number 33. The lowest one's kinetic energy is 100% O, and the highest one's 100% O. With the field that a long polar wave brings, the highest frequency in any direction is 973 cm⁻¹, and that vibration's kinetic energy is 66% O and 33% V."]}, "run_times": {"this_calculation": ["Our DFT code, r²SCAN+D4 finite-difference Γ-point phonons with their ground state (12 atoms, 4×4×4 k-mesh): 27 s on 16 vCPUs (AMD EPYC).", "Our DFT code, r²SCAN DFPT permittivity and Born charges with their ground state (12 atoms, 4×4×4 k-mesh): 58 s on 4 vCPUs (AMD EPYC).", "Together these used 11 vCPU-minutes."]}}